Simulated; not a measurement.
{"formula": "BaSc2Te4", "space_group": "Pnma", "property": "point defect", "of": {"defect": "N on Te's site", "site": ["Te", "4c", 0.0882, 0.25, 0.5738]}, "method": {"name": "r²SCAN+rVV10 supercell at one k-point, searched from several starting structures in PBEsol, corrected for its size, and set against HSE06's band edges", "program": "VASP 6.6.1, with our DFT code for the band edges and the permittivity, and pydefect 0.10.1 for the correction", "known_error": "Twenty-four acceptors' levels were 0.26 eV from measured ones on average, and mostly too deep; formation energies were 0.5 eV off for Schottky and Frenkel pairs, nearly all in halides, and a like calculation of neutral oxygen vacancies was 0.8 eV off."}, "notes": ["Charges from +1 to −1 were calculated, in a supercell of 84 atoms whose images lie 12.9 Å apart. There, at one mean-value k-point, away from Γ, VASP relaxed twelve defect structures with PBEsol, and then, with r²SCAN+rVV10, the best at each charge that the defect held. A relaxation stops, often at its first step in the second functional, once it is predicted to gain under 4 meV more in the first or 8 meV in the second, and that gain is counted. One that runs out of steps may have up to 50 meV left. The size correction (after Kumagai and Oba) uses a static permittivity of 16 to 20 by axis. Of three sites it is on the one that is lowest at a charge of −1, by 0.08 and 0.93 eV in PBEsol. Its other charges were started only there, and on another site its levels may differ. Of the four sites that Te has, only three were calculated.", "N₂ is taken as no richer than at 1000 K and 1 bar, and all else is at 0 K.", "Only the nearest neighbours are listed, so longer bonds may be left out.", "The remaining notes are on the crystal's structure and ground state.", "Without spin–orbit coupling, a narrow gap in r²SCAN+rVV10 of a compound of Sb, Te, Hg or Tl can be too wide as well as too narrow.", "With spin–orbit coupling a gap in r²SCAN+rVV10 is usually too narrow, so it needn't be nearer the real one than the gap without."], "caution": "Some of these results are doubtful; see the notes after them.", "values": {"host_band_gap_eV": 1.04, "stable_charges": [0, -1], "transition_levels": [{"charges": "0/-1", "above_valence_band_eV": 0.02, "below_conduction_band_eV": 1.02, "kind": "shallow acceptor"}], "formation_energy_with_fermi_level_at_valence_band_top_eV": {"0": 2.13, "-1": 2.15}, "formation_energy_with_fermi_level_in_mid_gap_eV": 1.63, "growth_for_these_energies": {"favours_the_defect": "most", "chemical_potentials_from_elements_at_0_K_eV": {"N": -1.03, "Te": -0.16}, "in_equilibrium_with": ["N₂ gas at 1000 K and 1 bar", "solid BaTe from the Materials Project", "solid ScN from the Materials Project"]}}, "structure": {"cell": {"a": 13.349, "b": 4.284, "c": 15.595}, "sites": [["Ba", "4c", 0.2374, 0.25, 0.1718], ["Sc", "4c", 0.0561, 0.25, 0.3904], ["Sc", "4c", 0.0804, 0.25, 0.9035], ["Te", "4c", 0.0882, 0.25, 0.5738], ["Te", "4c", 0.297, 0.25, 0.8502], ["Te", "4c", 0.3781, 0.25, 0.5264], ["Te", "4c", 0.4716, 0.25, 0.2845]], "relaxed_in": "r²SCAN+rVV10", "starting_structure": "a calculated one from the Materials Project"}, "ground_state": {"method": "r²SCAN+rVV10", "program": "our DFT code", "energy_above_hull_meV_per_atom": 0, "magnetic_order": "none"}, "notes_on_the_results": {"notes": ["Aligned by the mean electrostatic potential, HSE06's valence-band top lies 0.18 eV below r²SCAN+rVV10's, and its conduction-band bottom 0.20 eV above r²SCAN+rVV10's, whose gap is 0.65 eV with the supercell's settings. These values leave out spin–orbit coupling, which narrows the ground state's gap by 0.22 eV. Unless it is said below, a deep level stays put while those edges move, so its depth changes by that edge's shift.", "The level (0/−1) is shallow: no deeper state of its hole was found by a search that began in PBEsol, and a hydrogen-like model with a calculated band mass of 0.45 free-electron masses binds it by roughly 0.019 eV.", "At a charge of −1, it has 3 Sc at 2.01 to 2.04 Å, where Te had 3 Sc at 2.89 to 2.93 Å and 2 Ba at 3.51 Å (of which 2 Ba are now 4.15 Å away), and lies 0.7 Å off the site.", "With the Fermi level at the valence-band top, the formation energy is 3.33 eV at a charge of +1. By these runs that charge is never stable, and in a larger cell the defect may not keep it.", "The remaining notes are on the crystal's structure and ground state.", "The ground state's band edges weren't searched for again with spin–orbit coupling, so its gap with that may be too wide."]}, "run_times": {"this_property": ["Our DFT code, r²SCAN single point, 2 runs (28 atoms): 23 s (12 k-points) and 91 s (60 k-points) on 4 vCPUs (Intel Xeon).", "Our DFT code, r²SCAN single point with band energies (28 atoms, 24 k-points, bands at 63 k-points): 4 s on one H100 GPU.", "Our DFT code, r²SCAN single point with band energies (28 atoms, 24 k-points, bands at 4 k-points): 67 s on 4 vCPUs (Intel Xeon Platinum 8375C).", "Our DFT code, HSE06 single point with band energies (28 atoms, 10 k-points, bands at 1 k-point): 4.8 min on 32 vCPUs (AMD EPYC).", "Our DFT code, r²SCAN single point with band energies (28 atoms, 24 k-points, bands at 4 k-points): 16 s on 16 vCPUs (AMD EPYC).", "Our DFT code, r²SCAN DFPT Γ-point phonons, permittivity and Born charges with their ground state (28 atoms, 60 k-points, further k-points of its own for the field's response): 9.6 min on 16 vCPUs (AMD EPYC).", "pydefect, finite-size charge corrections, 12 runs: 2 to 4 s each on 4 vCPUs, summing to 29 s.", "Its runs, timed or not, include those on the perfect crystal, and any on an element, but not those behind its hull of competing phases."]}}